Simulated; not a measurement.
{"property": "core-level binding energies and their shifts (XPS)", "surface": "α-cristobalite SiO₂(101) with 4.9 single silanols per nm²", "species": "What this step leaves on the surface.", "step": "Alkene elimination, on α-cristobalite SiO₂(101) with 4.9 single silanols per nm²: first Mo(NtBu)₂(NMe₂)₂ binds at O–H and loses NMe₂ as HNMe₂; and in this step the grafted group's NtBu loses an alkene", "equation": "O–Mo(NtBu)₂(NMe₂)* → O–Mo(NtBu)(NMe₂)(NH)* + Me₂C=CH₂", "notation": "A star marks what is bound to the surface. The atoms before a grafted atom count the surface's hydrogens that its ligands have taken, and it may be bonded to more. NtBu is tert-butylimido and NMe₂ is dimethylamido.", "molecules": ["Mo(NtBu)₂(NMe₂)₂, bis(tert-butylimido)bis(dimethylamido)molybdenum"], "structure_from": "r²SCAN+rVV10 in our DFT code relaxed it, after a search with a learned potential. In that functional the step's energy is +1.32 eV, where a negative one is downhill. That doesn't show that the step occurs, and the product may have lower forms.", "series": ["Core levels after a step on α-cristobalite SiO₂(101) with 4.9 single silanols per nm²: first M(NtBu)₂(NMe₂)₂ binds at O–H and loses NMe₂ as HNMe₂; and in this step the grafted group's NtBu loses an alkene, changing the central atom M"], "slab": "The slab was cut from the bulk crystal, with two sheets of tetrahedra. Its lowest layers are held at the bulk's places, and their cut bonds are capped with H. Its top was annealed with the learned potential PET-MAD-S 1.6, and r²SCAN+rVV10 then chose among several forms. Here its cell has 64 O, 32 Si, 31 H, Mo, 3 N and 6 C in all, on 1.63 nm², which makes 0.61 of the added species per nm².", "definition": "A binding energy is the energy that takes one electron out of that atom's core shell, with the other electrons relaxed and the nuclei held, as in the main line of an X-ray photoelectron spectrum (XPS). It counts from the clean face's vacuum level, with the substrate's own lines held where they are on the clean face, as spectra are aligned in practice. A measured spectrum counts from the sample's Fermi level, and so lies several eV lower, so it's the distances between the lines here, the substrate's included, that compare with one. A shift is this line less the other, so that a positive one is a higher binding energy. Its initial-state part is the change in the depth of the shell's Kohn–Sham level without a hole, and its final-state part is the rest, which is negative where the hole is better screened. Satellites, multiplets and vibrations are left out.", "method": "Plane-wave PAW DFT in VASP 6.6.1, in r²SCAN, HSE06 and PBEsol, all on that one structure, with a cutoff of 450 eV, real-space projectors, Gaussian smearing of 0.05 eV, the Γ point, and the Coulomb kernel cut off across the vacuum. The PAW files are O, Si_GW, H, Mo_sv, N_GW and C. Each energy is the difference of two self-consistent total energies, with and without the hole (ΔSCF). The hole is spherical and has no spin, and the rest of the core is frozen. The runs have no spin. The electron leaves the slab. Our own classical correction turns the thin slab, with a hole in every cell, into a thick solid with one hole. It treats the hole as a charge in a layered dielectric (after Komsa and Pasquarello, Phys. Rev. Lett. 110, 095505, 2013), whose permittivity is the slab's own answer to a field in r²SCAN. With a hole the bands' fillings are held, with few or no empty bands, so VASP's warnings of too few bands and of their order are expected. The energy is minimised until a step gains under 3 meV, or for at most 16 steps (twice, if those still gain over 30), in PBEsol from the ground state's orbitals, and then in each other functional from the last one's. That aims at the state which grows out of the ground state, though where the hole pulls an empty level down, electrons can drift into it. Charges are Bader's, from critic2, and count the hole's own. They're only a rough guide to a shift, since a hole makes its atom's basin swell, and the border between two atoms of one element moves easily. So a species' gain of Bader electrons overstates what the hole draws from the slab, most of all where its atom is bonded to the surface. A bond here is a distance within about 0.4 Å of the sum of two covalent radii.", "scale": "", "known_errors": "Our lab check was on OH, water and small molecules on oxides, half of them on TiO₂. r²SCAN missed 14 measured shifts between two lines of one element in one sample by 0.30 eV on average, or 11% of their mean size (HSE06 by 0.31 eV and PBEsol by 0.29 eV), and by 1.1 at most, and had the right sign in 14 of the 14 of 0.2 eV or more. It missed 4 distances between lines of unlike elements by 0.34 eV on average, or 0.16% (HSE06 by 0.26 eV and PBEsol by 0.53 eV), and by 0.5 at most. That met our own marks. It had no case like this one, with such a species on this sort of substrate, so these values' errors may be larger. A transition metal's own line in a compound is less sure: r²SCAN missed 6 measured shifts of Ti, Cr, Fe and Co between gases by 0.45 eV on average, or 18% (HSE06 by 0.30 eV). The scale of Mo is set in a metallic crystal, and carries over to other materials less well. On such scales r²SCAN's binding energies of gases were off from measurements by -0.1 to +0.1 eV for Sn, -1.2 to -0.3 eV for Ti, -1.1 to -0.3 eV for Cr, +0.3 to +0.4 eV for Fe and +0.2 to +0.9 eV for Co (at most 0.3%), and no other element was tested. A distance between such a line and another element's has that error too, and shifts between like compounds should be surer. On the molecules by which we chose the PAW files, r²SCAN's shifts differed on average from those of all-electron PySCF, whose whole core relaxes, by 0.17 eV for Mo (3%; 4 molecules; 0.04 eV in the final-state part alone), 0.04 eV for N (1%; 8 molecules; 0.02 eV in the final-state part alone), 0.05 eV for C (1%; 10 molecules; 0.03 eV in the final-state part alone), 0.03 eV for O (2%; 8 molecules; 0.05 eV in the final-state part alone) and 0.18 eV for Si (7%; 6 molecules; 0.11 eV in the final-state part alone). In tests on a few insulators and semiconductors, a line moved by 0.03 eV on average and 0.16 at most with the holes twice as far apart, at the same coverage (21 holes, in PBEsol); by 0.03 eV on average and 0.10 at most with a thicker slab (9 holes, in PBEsol); by 0.01 eV on average and 0.08 at most with a finer k-mesh (15 holes, in PBEsol); by 0.03 eV on average and 0.13 at most with a cutoff of 600 eV and exact projectors (9 holes, in r²SCAN). Between our thin slabs of one compound, the distance of the substrate's own lines from each other varies by up to about 0.4 eV (0.7 in SrTiO₃). No shift of a surface species from a free molecule was checked against measurements, and such a one also has the error of the face's vacuum level. The lines are for this coverage, and include the field of the species in the other cells. In three PBEsol tests outside metals, a quarter of the coverage moved a line by 0.14 to 0.37 eV, or 14 to 27% of the species' change to the vacuum level. A line also depends on its structure: bonds 0.02 Å shorter moved one molecule's Hf 4f by 0.22 eV.", "substrate": {"about": "Its own lines are of a hole on one atom near the clean slab's middle, which is only 4 Å under its outermost atoms, moved by their initial-state shifts to the mean of that element's atoms there.", "binding_energy_eV": {"Si 2p3/2": {"r²SCAN": 108.64, "HSE06": 108.69, "PBEsol": 108.4}, "O 1s": {"r²SCAN": 537.97, "HSE06": 537.95, "PBEsol": 537.94}}, "electronic_permittivity_in_the_slab's_middle_in_r²SCAN": 2.2, "change_of_the_vacuum_level_from_the_clean_face's_in_r²SCAN_eV": -0.7}, "lines": [{"line": "Mo 3d5/2", "atom": "Mo1", "which_is": "Mo in C6H16MoN3, bonded to 3 N, and to O of the surface", "atoms_like_it_with_itself": 1, "bond_lengths_ang": {"N": [1.73, 1.78, 1.93], "surface O": [1.91]}, "height_over_the_clean_face's_outermost_heavy_atom_ang": 1.5, "binding_energy_eV": {"r²SCAN": 236.56, "HSE06": 237.15, "PBEsol": 236.16}, "shifts": [{"from": "free Mo(NtBu)2(NMe2)2's Mo bonded to 4 N", "eV": {"r²SCAN": 1.38, "HSE06": 1.39, "PBEsol": 1.32}, "initial-state_part_in_r²SCAN_eV": 1.64, "final-state_part_in_r²SCAN_eV": -0.26}], "in_r²SCAN": {"bader_charge_without_and_with_the_hole_e": [2.33, 2.0], "species'_gain_of_bader_electrons_with_the_hole": 0.23, "correction_for_the_hole's_images_already_included_eV": 2.26}}, {"line": "N 1s", "atom": "N2", "which_is": "N in C6H16MoN3, bonded to H and Mo", "atoms_like_it_with_itself": 1, "bond_lengths_ang": {"H": [1.02], "Mo": [1.78]}, "hydrogen_bonds": ["accepted from O, 1.79 Å from the H"], "height_over_the_clean_face's_outermost_heavy_atom_ang": 1.8, "binding_energy_eV": {"r²SCAN": 402.86, "HSE06": 402.96, "PBEsol": 402.98}, "shifts": [{"from": "free Mo(NtBu)2(NMe2)2's N bonded to C and Mo", "eV": {"r²SCAN": 0.79, "HSE06": 0.77, "PBEsol": 0.7}, "initial-state_part_in_r²SCAN_eV": 1.01, "final-state_part_in_r²SCAN_eV": -0.22}], "in_r²SCAN": {"bader_charge_without_and_with_the_hole_e": [-1.18, -1.13], "species'_gain_of_bader_electrons_with_the_hole": 0.19, "correction_for_the_hole's_images_already_included_eV": 2.24}}, {"line": "C 1s", "atom": "C3", "which_is": "C in C6H16MoN3, bonded to 3 H and N", "atoms_like_it_with_itself": 2, "bond_lengths_ang": {"H": [1.09, 1.1, 1.1], "N": [1.45]}, "height_over_the_clean_face's_outermost_heavy_atom_ang": 2.6, "binding_energy_eV": {"r²SCAN": 291.36, "HSE06": 291.38, "PBEsol": 291.31}, "shifts": [{"from": "free Mo(NtBu)2(NMe2)2's C bonded to 3 H and N", "eV": {"r²SCAN": 0.6, "HSE06": 0.6, "PBEsol": 0.58}, "initial-state_part_in_r²SCAN_eV": 1.03, "final-state_part_in_r²SCAN_eV": -0.43}], "in_r²SCAN": {"bader_charge_without_and_with_the_hole_e": [0.32, -0.77], "species'_gain_of_bader_electrons_with_the_hole": 0.1, "range_of_the_like_atoms'_initial-state_shifts_from_this_one_eV": [0.0, 0.1], "correction_for_the_hole's_images_already_included_eV": 2.3}}, {"line": "N 1s", "atom": "N4", "which_is": "N in C6H16MoN3, bonded to 2 C and Mo", "atoms_like_it_with_itself": 1, "bond_lengths_ang": {"C": [1.45, 1.45], "Mo": [1.93]}, "height_over_the_clean_face's_outermost_heavy_atom_ang": 2.1, "binding_energy_eV": {"r²SCAN": 404.14, "HSE06": 404.17, "PBEsol": 404.29}, "shifts": [{"from": "free Mo(NtBu)2(NMe2)2's N bonded to 2 C and Mo", "eV": {"r²SCAN": 1.07, "HSE06": 1.05, "PBEsol": 1.04}, "initial-state_part_in_r²SCAN_eV": 1.56, "final-state_part_in_r²SCAN_eV": -0.49}], "in_r²SCAN": {"bader_charge_without_and_with_the_hole_e": [-1.21, -1.16], "species'_gain_of_bader_electrons_with_the_hole": 0.14, "correction_for_the_hole's_images_already_included_eV": 2.27}}, {"line": "N 1s", "atom": "N5", "which_is": "N in C6H16MoN3, bonded to C and Mo", "atoms_like_it_with_itself": 1, "bond_lengths_ang": {"C": [1.44], "Mo": [1.73]}, "height_over_the_clean_face's_outermost_heavy_atom_ang": 2.2, "binding_energy_eV": {"r²SCAN": 403.2, "HSE06": 403.35, "PBEsol": 403.34}, "shifts": [{"from": "free Mo(NtBu)2(NMe2)2's N bonded to C and Mo", "eV": {"r²SCAN": 1.12, "HSE06": 1.15, "PBEsol": 1.06}, "initial-state_part_in_r²SCAN_eV": 1.42, "final-state_part_in_r²SCAN_eV": -0.3}], "in_r²SCAN": {"bader_charge_without_and_with_the_hole_e": [-1.14, -1.06], "species'_gain_of_bader_electrons_with_the_hole": 0.17, "correction_for_the_hole's_images_already_included_eV": 2.25}}, {"line": "C 1s", "atom": "C6", "which_is": "C in C6H16MoN3, bonded to N and 3 C", "atoms_like_it_with_itself": 1, "bond_lengths_ang": {"N": [1.44], "C": [1.53, 1.53, 1.53]}, "height_over_the_clean_face's_outermost_heavy_atom_ang": 2.8, "binding_energy_eV": {"r²SCAN": 291.62, "HSE06": 291.73, "PBEsol": 291.69}, "shifts": [{"from": "free Mo(NtBu)2(NMe2)2's C bonded to N and 3 C", "eV": {"r²SCAN": 0.63, "HSE06": 0.64, "PBEsol": 0.58}, "initial-state_part_in_r²SCAN_eV": 1.01, "final-state_part_in_r²SCAN_eV": -0.38}], "in_r²SCAN": {"bader_charge_without_and_with_the_hole_e": [0.44, -0.67], "species'_gain_of_bader_electrons_with_the_hole": 0.11, "correction_for_the_hole's_images_already_included_eV": 2.32}}, {"line": "C 1s", "atom": "C7", "which_is": "C in C6H16MoN3, bonded to 3 H and C", "atoms_like_it_with_itself": 3, "bond_lengths_ang": {"H": [1.09, 1.09, 1.09], "C": [1.53]}, "height_over_the_clean_face's_outermost_heavy_atom_ang": 3.1, "binding_energy_eV": {"r²SCAN": 290.31, "HSE06": 290.36, "PBEsol": 290.32}, "shifts": [{"from": "free Mo(NtBu)2(NMe2)2's C bonded to 3 H and C", "eV": {"r²SCAN": 0.43, "HSE06": 0.44, "PBEsol": 0.4}, "initial-state_part_in_r²SCAN_eV": 0.8, "final-state_part_in_r²SCAN_eV": -0.37}], "in_r²SCAN": {"bader_charge_without_and_with_the_hole_e": [-0.01, -1.08], "species'_gain_of_bader_electrons_with_the_hole": 0.09, "range_of_the_like_atoms'_initial-state_shifts_from_this_one_eV": [-0.13, 0.11], "correction_for_the_hole's_images_already_included_eV": 2.35}}, {"line": "O 1s", "atom": "O8", "which_is": "surface O bonded to Si, and to Mo of the species", "atoms_like_it_with_itself": 1, "bond_lengths_ang": {"Si": [1.6], "species Mo": [1.91]}, "height_over_the_clean_face's_outermost_heavy_atom_ang": -0.4, "binding_energy_eV": {"r²SCAN": 536.77, "HSE06": 536.75, "PBEsol": 536.81}, "shifts": [{"from": "the substrate's own line", "eV": {"r²SCAN": -1.2, "HSE06": -1.2, "PBEsol": -1.13}, "initial-state_part_in_r²SCAN_eV": -0.28, "final-state_part_in_r²SCAN_eV": -0.92}], "in_r²SCAN": {"bader_charge_without_and_with_the_hole_e": [-1.42, -0.84], "correction_for_the_hole's_images_already_included_eV": 2.12}}], "agreement_of_the_functionals": {"shifts_whose_sign_they_agree_on": 8, "shifts_whose_sign_they_disagree_on": 0, "their_mean_span": "0.06 eV, or 7% of the shifts' mean size"}, "clean_face's_top_atoms'_binding_energies_in_r²SCAN_eV": ["O bonded to H and Si, 0.3 Å deep: 538.52", "O bonded to 2 Si, 1.3 Å deep: 538.13", "O bonded to 2 Si, 1.9 Å deep: 538.04", "O bonded to 2 Si, 2.9 Å deep: 537.98"], "structure": {"about": "In Å, with z along the outward normal. The atoms with lines are numbered, and the rest of the species and the slab's nearest atoms follow.", "cell_ang": [[12.857, 0.0, 0.0], [-2.052, 12.692, 0.0], [0.0, 0.0, 23.0]], "atoms": ["Mo1 0.00 0.00 0.00", "N2 0.97 1.46 0.33", "C3 -2.35 1.52 1.17", "N4 -1.80 0.27 0.66", "N5 0.68 -1.40 0.74", "C6 1.19 -2.60 1.35", "C7 2.68 -2.39 1.67", "O8 -0.07 -0.28 -1.89", "H 1.87 1.64 0.77", "C 1.02 -3.76 0.35", "C 0.40 -2.87 2.63", "H -0.04 -3.90 0.11", "H 1.57 -3.56 -0.56", "H 1.40 -4.68 0.79", "H 0.49 -2.03 3.32", "H -0.65 -3.02 2.41", "H 0.79 -3.77 3.12", "H 3.24 -2.21 0.75", "H 3.09 -3.28 2.15", "H 2.81 -1.54 2.33", "C -2.69 -0.86 0.86", "H -2.52 1.45 2.25", "H -1.66 2.34 0.98", "H -3.30 1.73 0.68", "H -2.92 -1.00 1.92", "H -2.25 -1.77 0.47", "H -3.63 -0.68 0.32", "Si -0.09 -1.01 -3.31", "H 0.26 2.66 -0.79", "H 3.32 -0.90 -1.29", "H -2.51 2.84 -1.49", "O 0.53 0.03 -4.39", "O 3.87 -3.47 -1.76", "O -1.59 -1.46 -3.71", "O 0.78 -2.37 -3.29", "O -3.43 2.82 -1.77", "O -0.34 3.23 -1.35", "H 4.78 -3.37 -1.44", "O -0.35 -4.74 -2.78", "O 3.72 -0.03 -1.34", "O 2.16 -4.53 -3.49", "O -4.05 -1.59 -2.77", "Si 1.31 1.45 -4.31", "Si 0.68 -3.93 -3.72", "O 2.48 1.45 -3.20", "O -2.90 0.75 -3.35", "Si 3.70 -4.16 -3.23", "O -1.97 -6.43 -1.42", "O 0.29 2.64 -3.91", "Si -3.06 -0.80 -3.78"]}, "run_times": ["the ground state of a slab in VASP, in PBEsol and then r²SCAN and then HSE06, with its answer to a field (137 atoms): 1,387 s on 16 vCPUs (Intel Xeon).", "a core hole of a slab in VASP, in PBEsol and then r²SCAN and then HSE06, 8 runs (137 atoms): 837 to 1,627 s each on 16 vCPUs (AMD EPYC, Intel Xeon)."]}